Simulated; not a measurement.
{"formula": "Co4Ga3Al", "space_group": "P4/mmm", "property": "magnetic ordering temperature, exchange couplings and magnons", "method": {"name": "r²SCAN linear response, with a classical Monte Carlo", "program": "The DFT code and UppASD 6.0.2"}, "notes": ["The spins are turned slightly, with all the electrons free to relax, and the energy is mapped on E = −Σ J e·e over pairs of unit vectors, so a positive J favours parallel spins.", "The model leaves out anisotropy, which can hold a collinear order against a small gain.", "The Curie–Weiss temperature is much rougher than an ordering temperature, and can have the wrong sign where couplings compete.", "A coupling's neighbours are the number of such pairs that an atom of its first site has, on average.", "An element's sites are numbered as they come in the structure.", "The remaining notes are on the crystal's structure and ground state.", "r²SCAN can give a metal moments that are too large, or that the real one lacks, and can choose the wrong order."], "caution": "Some of these results are doubtful; see the notes after them.", "values": {"neel_temperature_K": null, "mean_field_temperature_K": null, "curie_weiss_temperature_K": -138, "model_keeps_the_order": false, "magnon_bandwidth_meV": null, "mean_spins_with_what_they_induce_μB": {"Co1": 0.56, "Co2": 0.49}, "chief_couplings": [{"pair": "Co1–Co2", "distance_Å": 2.79, "neighbours": 1, "spins": "opposed", "J_meV": 5.3}, {"pair": "Co1–Co2", "distance_Å": 4.0, "neighbours": 4, "spins": "opposed", "J_meV": -6.4}, {"pair": "Co2–Co2", "distance_Å": 2.8, "neighbours": 1, "spins": "opposed", "J_meV": 8.7}, {"pair": "Co2–Co2", "distance_Å": 2.87, "neighbours": 4, "spins": "parallel", "J_meV": 1.6}, {"pair": "Co2–Co2", "distance_Å": 4.01, "neighbours": 4, "spins": "opposed", "J_meV": -5.8}, {"pair": "Co2–Co2", "distance_Å": 4.06, "neighbours": 4, "spins": "parallel", "J_meV": -5.8}, {"pair": "Co2–Co2", "distance_Å": 5.74, "neighbours": 4, "spins": "parallel", "J_meV": 6.9}, {"pair": "Co1–Co1", "distance_Å": 2.81, "neighbours": 1, "spins": "opposed", "J_meV": 6.7}, {"pair": "Co1–Co1", "distance_Å": 2.87, "neighbours": 4, "spins": "parallel", "J_meV": 1.4}, {"pair": "Co1–Co1", "distance_Å": 4.02, "neighbours": 4, "spins": "opposed", "J_meV": -7.0}, {"pair": "Co1–Co1", "distance_Å": 4.06, "neighbours": 4, "spins": "parallel", "J_meV": -7.2}, {"pair": "Co1–Co1", "distance_Å": 5.74, "neighbours": 4, "spins": "parallel", "J_meV": 7.3}]}, "structure": {"cell": {"a": 2.872, "c": 11.195}, "sites": [["Co", "2g", 0, 0, 0.1257], ["Co", "2g", 0, 0, 0.3747], ["Ga", "1c", 0.5, 0.5, 0], ["Ga", "2h", 0.5, 0.5, 0.2513], ["Al", "1d", 0.5, 0.5, 0.5]], "relaxed_in": "r²SCAN", "starting_structure": "a calculated one from the Alexandria database"}, "ground_state": {"method": "r²SCAN", "program": "dft", "energy_above_hull_meV_per_atom": 0, "magnetic_order": "antiferromagnetic"}, "notes_on_the_results": {"notes": ["In this calculation it is a metal.", "All of one atom's couplings add up to: Co1 +47.3, Co2 +44.9 meV. In such a sum each counts as positive where it favours this order. The model fades them out between 12 and 24 Å, and each sum is of the faded ones, though the chief couplings are given whole. Couplings that aren't listed change these sums markedly. In the model, parallel spins lie 40 meV per spin above this order, with the structure held.", "Cooled in UppASD, the model ends in another collinear order, 30 meV per spin below this order. That gain is 56.6% of the cooled state's energy. In that state the Co1–Co2 pairs at 4.00 Å that are opposed in this order have a mean cosine of 0.00, and the Co1–Co1 pairs at 4.06 Å that are parallel in this order have a mean cosine of −1.00.", "In a classical Monte Carlo (UppASD) the cooled state orders at 357 K, against 416 K in mean field. Since that state isn't the collinear order that was calculated, neither of its temperatures is given as a value. Couplings from small turns may not hold so far from the calculated order, so they suggest only that turning some spins would lower it. Moments this small change their size as they turn, which the model leaves out, so the temperatures may be wrong by a factor of two or more.", "The response is on a k-mesh of 972 points, with a smearing of 0.1 eV.", "A metal's distant couplings converge slowly. In our test on 142 metals of up to 16 atoms, by the force theorem, a k-mesh 1.5 times as fine, with the couplings faded out by 36 Å, changed the mean-field temperature by a median 1%. It changed those stiffnesses and magnon speeds that we would give as values by a median 3%, and one in ten by over 14%, and it reversed the order's stability against small turns in 9 of the metals."]}, "run_times": {"this_property": ["r²SCAN single point (8 atoms, 196 k-points, spin-polarised, light settings): 24 s on 4 vCPUs (Intel Xeon).", "r²SCAN single point with exchange couplings (8 atoms, 972 k-points, spin-polarised): 7.9 min on 8 vCPUs (Intel Xeon).", "UppASD, classical Heisenberg Monte Carlo temperature scan with the model's ground state (4 spins and 5,064 couplings per cell, supercells of some thousands of spins): 15 min on 4 vCPUs (Intel Xeon).", "Together these used 2.1 vCPU-hours."]}}